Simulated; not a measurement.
{"formula": "LaAuPb", "space_group": "P6_3/mmc", "property": "optical response and colour of a metal", "method": {"name": "r²SCAN", "program": "dft", "known_error": "In our tests on 21 metals, its reflectance near 633 nm missed the measured one by 4 percentage points in the median, but by 19 to 28 in copper, TiN and AuAl₂, and in an earlier test by 38 in VN."}, "notes": ["The spectrum is that of independent particles, without local fields or spin–orbit coupling. The free electrons' damping isn't calculated, but taken as 0.1 eV. The transitions between bands are smeared by 0.1 eV, and their lifetimes, which would smooth peaks and dips, are left out.", "A reflectance is a flat surface's at normal incidence, and the colour is that of its mirror reflection in daylight. They and ε are means over polarisations. The film is free-standing and has that mean ε, and the sunlight is AM1.5G. The sphere is far smaller than the wavelength, and a value for a range is a mean over photon energy. The dip is the lowest clear local minimum from 390 to 750 nm, and its place is only rough.", "r²SCAN puts the filled d bands of Au too high, so any transitions from them begin too low, in a true metal by some tenths of an eV. r²SCAN misplaces the f levels of La, so the transitions from or to them are unreliable.", "The lowest plasmon is taken as the first energy at which ε₁ rises through zero with an ε₂ under 2, or under 5 if that zero is sharp. The strongest peak of energy loss can lie far higher. Over 8 eV ε₁ often grazes zero, so the plasmon can be many eV wide, and another zero could have counted. Its energy hasn't been tested against measurement.", "The remaining notes are on the crystal's structure and ground state.", "A real form can lie above another if it is made at high pressure or temperature. DFT can also misrank two forms, as r²SCAN puts rutile above anatase, and hcp Co above bcc."], "structure": {"cell": {"a": 4.831, "c": 8.248}, "sites": [["La", "2a", 0, 0, 0], ["Au", "2c", "1/3", "2/3", 0.25], ["Pb", "2d", "1/3", "2/3", 0.75]], "relaxed_in": "r²SCAN", "starting_structure": "a calculated one from the Materials Project"}, "values": {"unscreened_plasma_energy_of_free_electrons_eV": 2.0, "least_unscreened_plasma_energy_over_polarisations_eV": 1.19, "polarisation_of_plasmon_and_onset": "across c", "lowest_plasmon_eV": 10.97, "interband_onset_eV": null, "reflectance_percent": {"450 nm": 42, "550 nm": 49, "633 nm": 52, "650 nm": 52}, "permittivity_at_633_nm": {"ε1": -0.08, "ε2": 18}, "dip_in_reflectance": {"wavelength_nm": 420, "reflectance_percent": 41}, "interband_ε2": {"0.5 eV": 13, "0.75 eV": 53, "1 eV": 45, "1.25 eV": 36, "1.5 eV": 26, "2 eV": 18, "3 eV": 12, "5 eV": 9.5}, "plasmonic_quality_−ε1/ε2_at_633_nm": 0.0, "colour_CIELAB": {"L*": 76, "a*": -1, "b*": 7, "C*": 7}, "sunlight_absorbed_by_an_opaque_piece_percent": 45, "daylight_through_a_10_nm_film_percent": 27, "width_of_hyperbolic_range_eV": 0.0, "absorption_of_a_small_sphere_in_water_um2_per_um3": {"400 to 700 nm": 17, "700 to 1350 nm": 5.3}, "mean_interband_ε2_from_800_to_2500_nm": 37}, "ground_state": {"method": "r²SCAN", "program": "dft", "energy_above_hull_meV_per_atom": 101, "magnetic_order": "none"}, "notes_on_the_results": {"notes": ["The free electrons' plasma energy is 2.00 eV (2.3 across c and 1.2 along c). The plasmon is given for light polarised across c, where the crystal conducts best. That polarisation's ε₁ first rises through zero at 0.32 eV, but with an ε₂ of 33 that is too damped to count as a plasmon. The lowest zero that is sharp, or has little loss, is the plasmon at 10.97 eV.", "Up to 8 eV, the mean ε₂ of the transitions between bands has local peaks of 58 at 0.9 eV and 15 at 3.3 eV. For light polarised across c, the ε₂ of the transitions between bands is already over 1 at 0.3 eV, the lowest energy that is looked at, so no onset is given. A clear window, in which it stays under 1 just above the plasmon, is looked for only where the plasmon lies under 5 eV.", "At 633 nm, by axis, ε is −0.55 + 20i across c and 0.86 + 14i along c. Depending on the polarisation, it reflects 54% across c and 47% along c, a contrast of 7 points.", "The absorption of a small sphere of it in water has no strong, clear peak between 0.5 and 5 eV, but rises to 56 μm² per μm³ by 5 eV. The sphere's plasmon needs ε₁ near −3.5 and a small ε₂.", "From 0.88 eV to 1.45 eV, ε₁ is negative for one polarisation and positive for another, and that is the widest of several such stretches. But to count as hyperbolic it has to be larger in size than ε₂ in both, and no such range is 0.05 eV wide. Within that stretch it comes nearest at 1.05 eV, where ε is 22 + 43i across c and −20 + 41i along c.", "The remaining notes are on the crystal's structure and ground state.", "The crystal lies 101 meV per atom above another structure of this formula, one built by analogy with a form of GdAuPb, in space group F-43m."]}, "run_times": {"this_property": ["r²SCAN single point with independent-particle optics (6 atoms, 486 k-points, 70 empty bands): 16 min on 4 vCPUs (AMD EPYC)."]}}